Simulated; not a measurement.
{"formula": "La3MgAlS7", "space_group": "P6_3", "property": "point defect", "of": {"defect": "Be on Al's site"}, "method": {"name": "r²SCAN supercell at one k-point, searched from several starting structures in PBEsol, corrected for its size, and set against HSE06's band edges", "program": "VASP 6.6.1, with our DFT code for the band edges and the permittivity, and pydefect 0.10.1 for the correction", "known_error": "Twenty-four acceptors' levels were 0.26 eV from measured ones on average, and mostly too deep; formation energies were 0.5 eV off for Schottky and Frenkel pairs, nearly all in halides, and a like calculation of neutral oxygen vacancies was 0.8 eV off."}, "notes": ["Charges from +1 to −1 were calculated, in a supercell of 48 atoms whose images lie 10.3 Å apart. There, at one mean-value k-point, away from Γ, VASP relaxed ten defect structures with PBEsol, and then, with r²SCAN, the best at each charge that the defect held. A relaxation stops, often at its first step in the second functional, once it is predicted to gain under 4 meV more in the first or 8 meV in the second, and that gain is counted. One that runs out of steps may have up to 50 meV left. The size correction (after Kumagai and Oba) uses a static permittivity of 15.4 to 20.0 by axis.", "This Be has no valence electron left to give once the defect's charge is −1, so at +1 the further holes are on the host's atoms. Only the nearest neighbours are listed, so longer bonds may be left out. HSE06 often makes so wide a gap too narrow, by a few tenths of an eV or, in the widest, by over 2 eV, so levels may lie further from one edge or both than is given, and one just inside the true gap may be missed. The edges' error also passes into the formation energies of charged states, and of those with a shallow or localised carrier.", "The remaining notes are on the crystal's structure and ground state.", "The gap in r²SCAN is typically 20 to 30% too narrow, by our tests."], "caution": "Some of these results are doubtful; see the notes after them.", "structure": {"cell": {"a": 10.251, "c": 6.116}, "sites": [["La", "6c", 0.1396, 0.376, 0], ["Mg", "2a", 0, 0, 0.2909], ["Al", "2b", "1/3", "2/3", 0.4201], ["S", "2b", "1/3", "2/3", 0.7834], ["S", "6c", 0.0886, 0.234, 0.5473], ["S", "6c", 0.1031, 0.5833, 0.2743]], "relaxed_in": "r²SCAN", "starting_structure": "a calculated one from the Materials Project"}, "values": {"host_band_gap_eV": 3.37, "stable_charges": [1, -1], "transition_levels": [{"charges": "+1/-1", "above_valence_band_eV": 0.63, "below_conduction_band_eV": 2.74}], "formation_energy_with_fermi_level_at_valence_band_top_eV": {"+1": 0.68, "-1": 1.94}, "formation_energy_with_fermi_level_in_mid_gap_eV": 0.25, "growth_for_these_energies": {"favours_the_defect": "most", "chemical_potentials_from_elements_at_0_K_eV": {"Be": -2.12, "Al": -3.15}, "in_equilibrium_with": ["solid La₂S₃ from the Materials Project", "solid MgS from the Materials Project", "solid BeS from the Materials Project", "solid La₁₀S₁₉ from the Materials Project"]}}, "ground_state": {"method": "r²SCAN", "program": "our DFT code", "energy_above_hull_meV_per_atom": 0, "magnetic_order": "none"}, "notes_on_the_results": {"notes": ["Aligned by the mean electrostatic potential, HSE06's valence-band top lies 0.37 eV below r²SCAN's, and its conduction-band bottom 0.20 eV above r²SCAN's, whose gap is 2.80 eV with the supercell's settings. Unless it is said below, a deep level stays put while those edges move, so its depth changes by that edge's shift.", "The level (+1/−1) takes more than one electron at once (negative U), and there the charge 0 lies 0.15 eV higher with its hole self-trapped (and its self-interaction taken out).", "At a charge of −1, it has 4 S at 2.11 to 2.14 Å, where Al had 4 S at 2.22 to 2.25 Å. At a charge of +1, it has 4 S at 2.02 to 2.29 Å, where Al had 4 S at 2.22 to 2.25 Å, and lies 0.4 Å off the site, and one S atom has moved 1.2 Å off its site, and two S have formed a bond of 2.10 Å.", "The following capture's numbers are only for information, and aren't settled, since one of its two states is never stable. At a charge of 0 the defect can capture an electron from the conduction-band bottom, which frees 2.89 eV. The atoms then move, by 3.7 amu^½ Å in mass-weighted distance, and give 0.79 eV to phonons, so the emission peaks at 2.10 eV. Of that relaxation, 0.19 eV is the correction for the cell's size, mostly for the ions' polarisation beyond it. The motion and its forces are only those within the cell. By the forces that set off that motion, the phonons' mean energy is 33 meV, and so the Huang–Rhys factor is 24. That makes the band 0.38 eV wide at half its height in the cold, and 0.51 eV at 300 K. The two states' parabolas cross 1.4 eV up, which is the classical barrier to capture without light. Any error in HSE06's gap passes into these energies. This capture is at the level (0/−1), 0.48 eV above the valence-band top and 2.89 eV below the conduction-band bottom. That isn't among the levels above, since the state at a charge of 0 misses being stable by 0.15 eV where it comes nearest. In that state the hole traps itself. It is shared by two S, which close from 3.44 to 3.05 Å and hold 36% and 31% of its orbital.", "Much of the conduction-band bottom lies on La, whose 4f levels r²SCAN misplaces, so the defect's levels are less sure than usual.", "With the Fermi level at the valence-band top, the formation energy is 1.46 eV at a charge of 0. By these runs that charge is never stable.", "With the Fermi level less than 1.43 eV below the conduction-band bottom its energy is below zero, so it would form until it had pushed the Fermi level back."]}, "run_times": {"this_property": ["Our DFT code, r²SCAN single point (24 atoms, 36 k-points): 25 s on 4 vCPUs (Intel Xeon).", "Our DFT code, HSE06 single point with band energies (24 atoms, 36 k-points, bands at 1 k-point): 2.5 min on 32 vCPUs (Intel Xeon).", "Our DFT code, r²SCAN single point with band energies (24 atoms, 45 k-points, bands at 4 k-points): 27 s on 4 vCPUs (Intel Xeon).", "Our DFT code, r²SCAN DFPT Γ-point phonons, permittivity and Born charges with their ground state (24 atoms, 36 k-points, further k-points of its own for the field's response): 2.2 min on 16 vCPUs (AMD EPYC).", "pydefect, finite-size charge corrections, 16 runs: 2 to 3 s each on 4 vCPUs (AMD EPYC), summing to 33 s.", "Its runs, timed or not, include those on the perfect crystal, and any on an element, but not those behind its hull of competing phases."]}}